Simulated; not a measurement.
{"formula": "MnTa2S6", "space_group": "P-1", "property": "altermagnetism and spin splitting", "method": {"name": "r²SCAN+rVV10", "program": "dft", "known_error": "Its classing of a given order agreed with a second analysis for all 137 antiferromagnets in our tests, so it is as sure as the calculated order and structure."}, "notes": ["These values belong to the calculated collinear order, which may well not be the real one, and another order would have others.", "The values leave out spin–orbit coupling.", "The remaining notes are on the crystal's structure and ground state.", "r²SCAN+rVV10 can choose the wrong magnetic order, or give one to a crystal that really has none."], "caution": "The crystal's structure or ground state is in some doubt; see the notes after the results.", "values": {"is_altermagnet": false, "largest_spin_moment_within_a_sphere_μB": 4.14}, "structure": {"cell": {"a": 3.447, "b": 7.203, "c": 8.105, "alpha": 75.71, "beta": 77.91, "gamma": 89.57}, "sites": [["Mn", "1a", 0, 0, 0], ["Ta", "2i", 0.3813, 0.675, 0.3079], ["S", "2i", 0.1674, 0.5778, 0.655], ["S", "2i", 0.1711, 0.0982, 0.657], ["S", "2i", 0.4981, 0.7482, 0.0084]], "relaxed_in": "r²SCAN+rVV10", "starting_structure": "a calculated one from the Alexandria database"}, "ground_state": {"method": "r²SCAN+rVV10", "program": "dft", "energy_above_hull_meV_per_atom": 31, "magnetic_order": "antiferromagnetic"}, "notes_on_the_results": {"notes": ["In the calculated order, spins are opposed in all of the Mn–Mn pairs at 3.45 Å. The real crystal's pattern can be another.", "It isn't an altermagnet, since a translation takes one spin's atoms to the other's, which makes the two spins' bands the same at every k-point. None of the orders that were searched is one.", "The remaining notes are on the crystal's structure and ground state.", "The crystal's relaxation began in space group C2/m with 9 atoms in the primitive cell, and didn't keep that symmetry.", "Calculated moments can open a gap as narrow as this crystal's in one that is really a metal, as r²SCAN's do in TaSe₂, though a real gap may also be wider."]}}